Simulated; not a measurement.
{"formula": "CdGaAlSe4", "space_group": "I-4", "property": "spin–orbit splittings at the band edges", "method": {"name": "r²SCAN with spin–orbit coupling", "program": "dft", "known_error": "In our tests on 11 semiconductors with no atom heavier than tellurium, r²SCAN's split-off energies were typically 5% under the measured ones (in Carrier and Wei, arXiv:cond-mat/0403409), while its gaps are usually too narrow, and its spin splittings have had only one test against measurement (Sakano et al., arXiv:1205.3005)."}, "notes": ["The bands, and so the gap, were made self-consistent with spin–orbit coupling, with no atom moved.", "The remaining notes are on the crystal's structure and ground state.", "The gap in r²SCAN+rVV10 is typically 20 to 30% too narrow, by our tests."], "structure": {"cell": {"a": 5.775, "c": 10.701}, "sites": [["Cd", "2a", 0, 0, 0], ["Ga", "2b", 0, 0, 0.5], ["Al", "2c", 0, 0.5, 0.25], ["Se", "8g", 0.2275, 0.2373, 0.6393]], "relaxed_in": "r²SCAN+rVV10", "starting_structure": "a calculated one, made by putting other elements into a structure from the Materials Project or the Crystallography Open Database and relaxing it with the learned potential PET-OMat"}, "values": {"r²SCAN_gap_without_the_coupling_eV": 2.23, "r²SCAN_gap_with_the_coupling_eV": 2.1, "valence_top_at": "Γ", "conduction_bottom_at": "Γ", "valence_split_off_energy_eV": 0.38, "valence_spin_splitting_meV": 0, "valence_spin_splitting_coefficient_α_eV_Å": "under 0.05", "conduction_spin_splitting_meV": 0, "conduction_spin_splitting_coefficient_α_eV_Å": 0.06}, "ground_state": {"method": "r²SCAN+rVV10", "program": "dft", "energy_above_hull_meV_per_atom": 1, "magnetic_order": "none"}, "notes_on_the_results": {"notes": ["Without the coupling, the valence edge at Γ has three levels within 183 meV. With it, the second pair of levels there lies 108 meV lower than the first, and the third 464 meV lower. That fits one threefold level which the crystal field has split, with a split-off energy of 377 meV, though the levels' orbitals weren't examined.", "Without the coupling, the conduction edge isn't a threefold level that lies clear of the other bands, so it gets no split-off energy.", "Spins at the valence edge: the band's two branches lie within 1 meV of each other. Near Γ they have no splitting that is linear in k, or one with a coefficient under 0.05 eV Å. The fit gives about 0.017, which is too small to be resolved here.", "Spins at the conduction edge: the band's two branches lie within 1 meV of each other. Near Γ they part by 2αk, with a linear coefficient α of 0.06 eV Å across [0 0 1] and next to nothing along it. The spins turn the opposite way to k as k goes round the point, in Dresselhaus's pattern. Their component along any one axis makes up at most 50% of their squared length, with each direction of k weighted by its splitting squared. Rashba's pattern makes up 0% of the spins' squared length, with the same weights."]}, "run_times": {"this_property": ["r²SCAN single point, 2 runs (7 atoms): 9 s (4×4×4 k-mesh) and 18 s (245 k-points) on 4 vCPUs (Intel Xeon).", "r²SCAN single point with band energies, 2 runs (7 atoms, 4×4×4 k-mesh): 7 s (bands at 3 k-points) and 12 s (bands at 62 k-points) on 4 vCPUs.", "r²SCAN+SOC single point with band energies (7 atoms, 4×4×4 k-mesh, with a search for the band edges over many further k-points): 20 s on 16 vCPUs (Intel Xeon).", "Together these used 8.4 vCPU-minutes."]}}